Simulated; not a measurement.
{"formula": "TiTeO3F2", "space_group": "P2_1/m", "property": "relaxed structure and formation energy", "method": {"name": "r²SCAN+rVV10", "program": "dft", "known_error": "On crystals of molecules or chains in our tests, it missed measured formation enthalpies by 0.07 eV per atom and volumes by 3% on average. Its competing phases and elements may have used any of our builds. Put on one zero, their energies agreed within 0.13 meV per atom in nine of ten, but about one magnetic run in fifty ended in another state."}, "notes": ["A learned potential took the relaxation's first steps, and DFT finished it. No distortion of lower symmetry was looked for, except any that an order of spins or orbitals brings, so the crystal may be unstable against one.", "The values with spin–orbit coupling rest on a further run, with no atom moved. All the others leave it out.", "The hull is built from a list of measured and predicted phases of these elements, in the same method. Most of those were relaxed by a learned potential and then loosely by DFT, which in a few left the potential's cell as it was.", "In our tests the cohesive energies of 22 transition metals missed by 0.4 eV per atom on average, and a compound carries its elements' errors in proportion.", "A label such as Te1 counts that element's sites, in the structure's order.", "In a wide-gap oxide of Ti, V, Nb, Ta, Mo or W, the gap in r²SCAN+rVV10 is typically 0 to 15% below the measured edge of absorption, by our tests."], "caution": "Some of these results are doubtful; see the notes after them.", "values": {"formation_energy_eV_per_atom": -2.548, "energy_above_hull_meV_per_atom": 0, "cohesive_energy_eV_per_atom": 5.08, "band_gap_eV": 3.35, "gap_is_direct": false, "least_direct_gap_eV": 3.36, "density_g_per_cm3": 4.53, "volume_Å3_per_atom": 13.69, "magnetic_order": "none", "formation_energy_with_spin_orbit_eV_per_atom": -2.54, "band_gap_with_spin_orbit_eV": 3.34, "least_direct_gap_with_spin_orbit_eV": 3.36, "dimensions_of_bonding": 1, "is_polar": false, "nearest_neighbours_Å": {"Ti–O": 1.81, "Ti–F": 1.83, "Te–O": 1.88}, "neighbours": {"Ti": "3 O (1 at 1.81, 1 at 1.93 and 1 at 1.95 Å) and 3 F (1 at 1.83, 1 at 1.95 and 1 at 2.01 Å) [TiO₃F₃ octahedron, uneven bonds, angles 83 to 97°]", "Te1 and Te2": "3 O at 1.88 to 1.93 Å [TeO₃ trigonal pyramid]", "O1": "2 Ti at 1.81 Å (153° apart)", "O2": "2 Te at 1.91 and 1.93 Å (152° apart)", "O3 and O4": "1 Te at 1.88 Å and 1 Ti at 1.93 to 1.95 Å (Te–O–Ti 141 to 147°)", "F1": "2 Ti at 1.95 Å (180° apart)", "F2": "2 Ti at 2.01 Å (147° apart)", "F3": "1 Ti at 1.83 Å"}, "shortest_distances_of_other_pairs_Å": {"Ti–Ti": 3.52}, "lowest_mixture_of_other_formulas": [{"formula": "TiOF2", "space_group": "P3_121", "share_of_atoms": 0.457, "formation_energy_eV_per_atom": -3.587, "structure_is_from": "our own calculations"}, {"formula": "TiTe3O8", "space_group": "Ia-3", "share_of_atoms": 0.343, "formation_energy_eV_per_atom": -1.707, "structure_is_from": "the Materials Project"}, {"formula": "Te2O3F2", "space_group": "P-1", "share_of_atoms": 0.2, "formation_energy_eV_per_atom": -1.567, "structure_is_from": "the Materials Project"}], "energy_above_that_mixture_meV_per_atom": -10}, "structure": {"cell": {"a": 6.505, "b": 7.378, "c": 8.6, "beta": 111.72}, "sites": [["Ti", "4f", 0.1169, 0.0115, 0.2442], ["Te", "2e", 0.3661, 0.25, 0.7663], ["Te", "2e", 0.5958, 0.25, 0.2319], ["O", "2e", 0.057, 0.25, 0.2542], ["O", "2e", 0.5528, 0.25, 0.998], ["O", "4f", 0.1782, 0.0609, 0.7775], ["O", "4f", 0.3983, 0.0593, 0.221], ["F", "2a", 0, 0, 0], ["F", "2e", 0.8114, 0.25, 0.7774], ["F", "4f", 0.2388, 0.5268, 0.4698]], "relaxed_in": "r²SCAN+rVV10", "before_relaxation": {"source": "a calculated one from the Materials Project", "space_group": "P2_1/c", "cell": {"a": 6.628, "b": 7.523, "c": 18.073, "beta": 111.51}, "sites": [["Ti", "4e", 0.1208, 0.0982, 0.369], ["Ti", "4e", 0.1259, 0.6263, 0.3691], ["Te", "4e", 0.3624, 0.1396, 0.6363], ["Te", "4e", 0.4105, 0.6395, 0.6362], ["O", "4e", 0.1671, 0.1709, 0.132], ["O", "4e", 0.1783, 0.5528, 0.1394], ["O", "4e", 0.1826, 0.6372, 0.8652], ["O", "4e", 0.3987, 0.5521, 0.3606], ["O", "4e", 0.4022, 0.172, 0.368], ["O", "4e", 0.4738, 0.6478, 0.75], ["F", "4e", 0.0058, 0.1148, 0.2501], ["F", "4e", 0.0419, 0.1372, 0.8645], ["F", "4e", 0.2107, 0.1121, 0.4794], ["F", "4e", 0.2475, 0.6092, 0.4795]]}}, "notes_on_the_results": {"notes": ["The crystal's relaxation moved far from the starting structure.", "The crystal's relaxation began in space group P2_1/c with 56 atoms in the primitive cell, and ended within 0.03 Å of the higher symmetry of space group P2_1/m.", "Through its 3 O and 3 F, Ti shares corners with 3 Ti (Ti–O/F–Ti 147 to 180°) and 2 Te. Through its 3 O, each Te shares corners with 2 Ti and 1 Te (Te–O–Te 152°).", "The strongest bonds, judged by their lengths, form chains, and the shortest contact between those is Te–O at 2.73 Å.", "The formation energy is relative to ω-Ti (lower in r²SCAN+rVV10 than its usual form), trigonal Te, O₂ molecules and F₂ molecules.", "No other structure of this formula was found to lie lower.", "No moments survive from a start with parallel spins.", "The band gap is indirect, from a point near k = (0.29, 0, −0.6) to Γ. The least direct gap lies at a point near k = (0.29, 0, −0.6). Here k is in the reciprocal axes of the conventional cell."]}, "run_times": {"relaxation_and_ground_state": ["The learned potential PET-MAD, first guess at the structure, which DFT may not use (56 atoms): 22 s on 4 vCPUs (AMD EPYC).", "r²SCAN+rVV10 single point, 2 runs (spin-polarised): 9 s (28 atoms, 24 k-points) and 15 s (56 atoms, 12 k-points) on 16 vCPUs (AMD EPYC).", "r²SCAN+rVV10 single point (28 atoms, 20 k-points): 13 s on 4 vCPUs (AMD EPYC).", "r²SCAN+rVV10 relaxation, 5 runs: from 9 s (28 atoms, 24 k-points, 2 steps) to 47 s (56 atoms, 12 k-points, 13 steps) on 16 vCPUs (AMD EPYC), summing to 1.9 min.", "r²SCAN+rVV10 single point with band energies, 3 runs (28 atoms, 24 k-points): from 10 s (bands at 37 k-points) to 21 s (bands at 85 k-points) on 16 vCPUs (AMD EPYC), summing to 42 s.", "r²SCAN+rVV10+SOC single point with band energies (28 atoms, 20 k-points, bands at 14 k-points): 18 s on 16 vCPUs (AMD EPYC).", "Together these used 56 vCPU-minutes."]}}